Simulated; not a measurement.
{"title": "Ir dissolved in TiN", "series": ["Guests in TiN, between the sites", "Guests in TiN, on the N site", "Guests in TiN, on the Ti site", "Ir in conducting nitrides, between the sites", "Ir in conducting nitrides, on a metal's site", "Ir in conducting nitrides, on a non-metal's site"], "method": "Plane-wave PAW DFT in our DFT code, in a neutral periodic cell of the ideal crystal, of fixed size, at 0 K, with no zero-point energy or spin–orbit coupling. The learned potential PET-OMat-S 1.0 proposed starting structures, and gives none of the values. r²SCAN relaxed them with quicker settings: a 2×2×2 k-mesh, a smearing of 0.2 eV, coarser grids, larger cores for a host's late metals, and plane waves that fade out around 390 eV. r²SCAN's energies are single points at those structures, on a 6×6×6 mesh (interpolated from a coarser one) with that cutoff at 570 eV and a search for lower electronic and magnetic states, and are extrapolated from a smearing of 0.1 eV to none. PBEsol, RPBE and optB86b-vdW gave single points on the coarse mesh, with spin only where r²SCAN has moments and with those structures stretched to each one's own lattice, and take r²SCAN's correction for the mesh.", "definitions": "A solution energy is that of putting one guest atom in the crystal, and is positive where that costs energy. The guest comes from face-centred cubic Ir. A removed host atom goes to a reservoir at either of two limits. Each is where the host meets that pure element (hexagonal close-packed Ti; N₂ gas) or, if that comes first, where the other element's vacancies cost nothing. Each method has its own limits, which are named as in r²SCAN. These are outer bounds, which ignore antisites, the host's other compounds and any that the guest would form. A relaxation volume is by how much the defect would swell a free crystal, from the cell's pressure. The strain energy is roughly what that swelling would take off the solution energy, and hasn't been taken off. A route's highest saddle includes the making of any vacancy, and so is its activation energy in equilibrium, along its easiest direction. Routes and sites that aren't listed aren't compared, and may be lower.", "known_errors": "These solution energies haven't been checked against measurements. Interstitials' barriers in compounds haven't been checked against measurements. In compounds, activation energies were on average 51% off the measured ones, and 9 of 10 were too high. That misses our mark for the values. In tests, a final mesh 1.6 times as dense moved 9 solution energies by 0.03 eV on average (0.9% of their size, and 0.06 eV at most). Cells of twice the size moved 15 solution energies by 0.05 eV on average (1.4% of their size, and 0.19 eV at most). VASP in our DFT code's place moved 9 solution energies by 0.01 eV on average (0.3% of their size, and 0.03 eV at most).", "host": {"name": "TiN", "structure": "rock salt", "space_group": "Fm-3m (225)", "r²SCAN lattice constants, Å": [4.232, 4.232, 4.232], "r²SCAN bulk modulus, GPa": 296, "supercell": "128 sites, at least 11.97 Å from their images", "formation energy, eV per atom": {"r²SCAN": -1.95, "PBEsol": -1.93, "RPBE": -1.52, "optB86b-vdW": -1.94}, "r²SCAN mean Bader charges, e": {"Ti": 1.83, "N": -1.83}, "r²SCAN chemical potentials, in eV from the pure elements'": {"Ti-rich (where N vacancies cost nothing)": {"Ti": -0.89, "N": -3.01}, "N-rich (where Ti vacancies cost nothing)": {"Ti": -3.1, "N": -0.8}}}, "sites": {"on the Ti site": {"solution energy, eV": {"against pure Ti": {"r²SCAN": 6.68, "PBEsol": 6.64, "RPBE": 6.34, "optB86b-vdW": 6.6}, "Ti-rich (where N vacancies cost nothing)": {"r²SCAN": 5.79, "PBEsol": 5.56, "RPBE": 5.35, "optB86b-vdW": 5.65}, "N-rich (where Ti vacancies cost nothing)": {"r²SCAN": 3.58, "PBEsol": 3.02, "RPBE": 3.58, "optB86b-vdW": 3.13}}, "agreement": "r²SCAN, PBEsol, RPBE and optB86b-vdW put its value against pure Ti from 6.34 to 6.68 eV, a spread of 5% of r²SCAN's value.", "in r²SCAN": {"guest's nearest atoms' distances, Å": {"N": [2.13, 2.13, 2.13, 2.13, 2.13, 2.13]}, "guest's Bader charge, e": 1.01, "guest's Bader volume, Å³": 12.7, "guest's moment, μB": 0.0, "relaxation volume, Å³": 2.1, "those distances in the perfect crystal, Å": {"N": [2.12, 2.12, 2.12, 2.12, 2.12, 2.12]}, "guest's distance from the site, Å": 0.0, "largest move of a host atom, Å": 0.07, "strain energy of the fixed cell, eV": 0.0, "atoms around the guest (x y z from it, Å)": "N 0.00 -2.13 0.00; N 0.00 0.00 2.13; N -2.13 0.00 0.00; N 2.13 0.00 0.00; N 0.00 0.00 -2.13; N 0.00 2.13 0.00; Ti 0.00 2.13 -2.13; Ti -2.13 0.00 -2.13; Ti -2.13 2.13 0.00; Ti 2.13 0.00 -2.13; Ti -2.13 -2.13 0.00; Ti -2.13 0.00 2.13; Ti 0.00 -2.14 -2.13; Ti 0.00 2.13 2.13; Ti 2.13 2.13 0.00; Ti 2.13 0.00 2.13; Ti 0.00 -2.13 2.13; Ti 2.13 -2.14 0.00"}}, "on the N site": {"solution energy, eV": {"against pure N": {"r²SCAN": 7.84, "PBEsol": 7.97, "RPBE": 6.83, "optB86b-vdW": 7.74}, "Ti-rich (where N vacancies cost nothing)": {"r²SCAN": 4.83, "PBEsol": 5.19, "RPBE": 4.79, "optB86b-vdW": 4.81}, "N-rich (where Ti vacancies cost nothing)": {"r²SCAN": 7.04, "PBEsol": 7.73, "RPBE": 6.55, "optB86b-vdW": 7.32}}, "agreement": "r²SCAN, PBEsol, RPBE and optB86b-vdW put its value against pure N from 6.83 to 7.97 eV, a spread of 15% of r²SCAN's value.", "in r²SCAN": {"guest's nearest atoms' distances, Å": {"Ti": [2.33, 2.33, 2.33, 2.33, 2.33, 2.33]}, "guest's Bader charge, e": -1.43, "guest's Bader volume, Å³": 18.6, "guest's moment, μB": 0.0, "relaxation volume, Å³": 15.9, "those distances in the perfect crystal, Å": {"Ti": [2.12, 2.12, 2.12, 2.12, 2.12, 2.12]}, "guest's distance from the site, Å": 0.0, "largest move of a host atom, Å": 0.21, "strain energy of the fixed cell, eV": 0.19, "atoms around the guest (x y z from it, Å)": "Ti 2.33 0.00 0.00; Ti 0.00 2.33 0.00; Ti 0.00 0.00 -2.33; Ti -2.33 0.00 0.00; Ti 0.00 0.00 2.33; Ti 0.00 -2.33 0.00; N -2.15 0.00 -2.15; N 2.15 2.15 0.00; N 0.00 -2.15 -2.15; N 2.15 0.00 2.15; N 0.00 2.15 2.15; N -2.15 -2.15 0.00; N 0.00 2.15 -2.15; N 2.15 0.00 -2.15; N -2.15 2.15 0.00; N 2.15 -2.15 0.00; N -2.15 0.00 2.15; N 0.00 -2.15 2.15"}}, "added, as an interstitial": {"solution energy, eV": {"r²SCAN": 10.85, "PBEsol": 10.92, "RPBE": 10.08, "optB86b-vdW": 10.7}, "agreement": "r²SCAN, PBEsol, RPBE and optB86b-vdW put it from 10.08 to 10.92 eV, a spread of 8% of r²SCAN's value.", "in r²SCAN": {"form": "The guest lies off the sites, 1.19 Å from the nearest. Empty or shared site: Ti (1.2 Å from the guest). An atom of Ti (2.1 Å from the guest) lies off the sites, 1.9 Å from an atom of N.", "guest's nearest atoms' distances, Å": {"N": [1.95, 1.95, 2.05], "Ti": [2.14, 2.37, 2.45, 2.45]}, "guest's Bader charge, e": 0.0, "guest's Bader volume, Å³": 14.2, "guest's moment, μB": 0.0, "relaxation volume, Å³": 26.6, "atoms around the guest (x y z from it, Å)": "N 0.58 -1.66 0.85; N 0.58 0.85 -1.66; N -1.72 0.78 0.78; Ti 1.10 1.30 1.30; Ti 0.68 -1.61 -1.61; Ti -1.71 -1.54 0.83; Ti -1.71 0.83 -1.54; N -1.57 -1.41 -1.41; Ti 2.65 -1.37 0.73; Ti 2.65 0.73 -1.37; N 2.88 0.80 0.80; N 0.59 0.77 3.05; N 0.59 3.05 0.77; Ti 0.57 -1.39 2.88; Ti 0.57 2.88 -1.39; N 2.70 -1.40 -1.40; Ti -1.58 0.75 2.87; Ti -1.58 2.87 0.75", "strain energy of the fixed cell, eV": 0.54}}}, "compared": {"Ti-rich (where N vacancies cost nothing)": {"lowest of these sites": {"r²SCAN": "N site", "PBEsol": "N site", "RPBE": "N site", "optB86b-vdW": "N site"}, "each route's highest saddle over the guest on its lowest site, or in a pair with a vacancy where that lies lower, eV": {"as an interstitial": {"r²SCAN": 6.63, "PBEsol": 6.41, "RPBE": 5.9, "optB86b-vdW": 6.5}, "by Ti vacancies": {"r²SCAN": 6.68, "PBEsol": 6.41, "RPBE": 5.44, "optB86b-vdW": 6.79}, "by N vacancies": {"r²SCAN": 3.27, "PBEsol": 3.12, "RPBE": 2.81, "optB86b-vdW": 3.15}}, "such a pair's depth under the lowest site, with its vacancy paid for and with no clusters, eV": {"on N sites": {"r²SCAN": 0.08, "PBEsol": 0.05, "RPBE": 0.06, "optB86b-vdW": 0.04}}, "lowest of these routes": {"r²SCAN": "by N vacancies", "PBEsol": "by N vacancies", "RPBE": "by N vacancies", "optB86b-vdW": "by N vacancies"}}, "N-rich (where Ti vacancies cost nothing)": {"lowest of these sites": {"r²SCAN": "Ti site", "PBEsol": "Ti site", "RPBE": "Ti site", "optB86b-vdW": "Ti site"}, "each route's highest saddle over the guest on its lowest site, or in a pair with a vacancy where that lies lower, eV": {"as an interstitial": {"r²SCAN": 8.2, "PBEsol": 8.95, "RPBE": 7.43, "optB86b-vdW": 8.52}, "by Ti vacancies": {"r²SCAN": 3.82, "PBEsol": 3.86, "RPBE": 3.44, "optB86b-vdW": 3.78}, "by N vacancies": {"r²SCAN": 9.27, "PBEsol": 10.73, "RPBE": 7.87, "optB86b-vdW": 10.21}}, "such a pair's depth under the lowest site, with its vacancy paid for and with no clusters, eV": {"on Ti sites": {"r²SCAN": 0.4, "PBEsol": 0.41, "RPBE": 0.39, "optB86b-vdW": 0.39}}, "lowest of these routes": {"r²SCAN": "by Ti vacancies", "PBEsol": "by Ti vacancies", "RPBE": "by Ti vacancies", "optB86b-vdW": "by Ti vacancies"}}}, "run_times": ["r²SCAN relaxation of the perfect supercell, in our DFT code (128 atoms): 56 s on 16 vCPUs (AMD EPYC).", "r²SCAN single points at the full cutoff, on the fine mesh with a search for lower electronic states, and on the coarse mesh, in our DFT code (128 atoms): 399 s on 32 vCPUs (AMD EPYC).", "single points in PBEsol, RPBE, optB86b-vdW, in our DFT code (128 atoms): 239 s on 8 vCPUs (Intel Xeon).", "relaxations of a reference crystal or molecule in each functional, in our DFT code, 8 runs (1 to 2 atoms): 7 to 26 s each on 8 vCPUs (AMD EPYC).", "a search for single sites' forms with the learned potential PET-OMat-S 1.0, which only proposes structures, 2 runs (128 atoms): 88 to 162 s each on 4 vCPUs (AMD EPYC).", "r²SCAN relaxations of one site, in our DFT code, 2 runs (128 atoms): 204 to 262 s each on 8 vCPUs (AMD EPYC 9755).", "r²SCAN single points at the full cutoff, on the fine mesh with a search for lower electronic states, and on the coarse mesh, in our DFT code, 4 runs (128 to 129 atoms): 36 to 47 s each on one H100.", "single points in PBEsol, RPBE, optB86b-vdW, in our DFT code, 3 runs (128 to 129 atoms): 14 to 15 s each on one H100.", "a search for forms and paths with the learned potential PET-OMat-S 1.0, which only proposes structures (129 atoms): 1,016 s on 8 vCPUs (Intel Xeon).", "a stretch of the search for the lowest path, which is many r²SCAN relaxations and elastic bands, in our DFT code (129 atoms): 109 s on one H100."]}